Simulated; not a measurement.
{"defect": "a dangling bond on N, backed by three Ga", "passivant": "Se in place of the N", "place": "1.0 Å into the GaN from interface 2, the N face, (000-1), of GaN under SiO₂", "stack": "SiO₂ on the polar faces of GaN", "series": ["one dangling bond's passivants (at H174, a dangling bond on N, backed by three Ga) in a stack of SiO₂ on the polar faces of GaN, by the passivant", "Se in place of the N on the dangling bonds in a stack of SiO₂ on the polar faces of GaN"], "model": "The clean cell has 266 atoms and is 11.5 × 11.5 Å in the plane. It repeats 12 Å of GaN and 13 Å of amorphous SiO₂, with no vacuum. In the plane the GaN has r²SCAN's lattice constant (a = 3.184 Å). The film is one small, fully bonded network of about 2.3 g/cm³, which stands in for the glass. Interface 1 has 12 Ga–O bonds to the film. Interface 2 has seven N–Si and four N–Ga bonds to the film, with four Ga atoms in the film beside it. Both faces' bonding was chosen by counting electrons, to fill every bond and to offset the crystal's polarisation. The cell has one threefold Ga atom and three threefold O atoms. The cell is one of 48 networks that were annealed by switching bonds under a model of springs, with six H atoms on chosen sorts of site. The learned potential PET-MAD relaxed the lowest, and r²SCAN chose among eight for a low energy, a clean gap, a small field in the channel and a usual density. The cell was aged until 47 anneals and pushes with PET-MAD proposed nothing that r²SCAN put 0.01 eV lower. r²SCAN then relaxed its atoms and its period. A real interface has many local structures, and this is only one.", "method": "Plane-wave PAW DFT in our DFT code, with waves that fade out about a cutoff of 510 eV and end at 561, the one k-point (¼, ¼, ¼) and 0.01 eV of Gaussian smearing. The meta-GGA r²SCAN and the screened hybrid HSE06 each relaxed all the atoms, at a fixed lattice. The learned potential PET-MAD, which knows no charge, relaxed 12 starts of the bare defect and 17 with the passivant, and proposed their forms. Rough neutral single points, and then the relaxed states' orbitals, suggested which charges could be stable with the Fermi level between about -1.1 and 4.8 eV on HSE06's scale below. No charge past ±4 was tried, nor past ±2 in a cell that differs from the clean one only by an O atom or an added H. r²SCAN relaxed the likeliest forms, and any that were built by rule, with the charge +1, 0 or −1 when bare and +4, +3, +2, +1 or 0 with the passivant. HSE06 relaxed the lowest of them, and further starts. Each charge's lowest state was then solved again with a free spin and a search for lower electronic states. A charge counts only if it stays at the defect, and its periodic images are removed by this study's own solution of Komsa and Pasquarello's model for layered dielectrics. The single points are only of the charges that HSE06 holds. So small a cell can't show a shallow level. A layer's band edges are calculated apart, in the same functional on a k-mesh, and lined up by the potential at its inner atoms. They are the bulk material's, and lack a thin layer's confinement, though a monolayer's are those of the lone sheet. A crystal's have r²SCAN's shift from spin–orbit coupling, which nothing else has, and a glass's lie in the tails of its bands. No energy has vibrations or temperature.", "known_errors": "Against 10 measured activation energies of H₂'s reaction with dangling bonds and of the H's loss, with zero-point terms, HSE06 was 0.35 eV off on average (16% of their size). That missed our marks, but beat predicting no change between like cases. The others' mean misses were: HISS 0.36 eV (17%), r²SCAN 0.39 eV (18%). At the Si and Ge of a channel, its barriers counted from H₂ in the gas were on average 0.33 eV too low (21%), and its energies to free an H atom 0.48 eV too high (18%). Some of the measured barriers count from H₂ dissolved in the oxide, which could move that first error by 0.1 eV (6%) either way. Those are all in Si, SiGe, SiC or SiO₂, and no other material's, passivant's or step's energy was checked. r²SCAN's anharmonic X–H stretches were on average 2.6% from 12 measured ones, some of them on free surfaces. That failed our check, as it did no better between like cases than predicting no change. Against 10 measured levels of dangling bonds at Si and SiC under SiO₂, HSE06 was 0.58 eV off on average (28% of the gap). That failed our check, as it did no better between like cases than predicting no change. On Si its +1/0 levels were on average 0.31 eV too low (28%), and its 0/−1 levels 0.13 eV too high (12%). On SiC those of a C adatom over a second-layer C, which may not be the measured centre, were 2.01 eV too high (62%). On the hollow site, which was tried afterwards, its +1/0 level was 0.43 eV too low (13%), and its 0/−1 level 0.92 eV too high (28%). Against 46 measured levels of main-group defects in bulk crystals, placed in the middle of such stacks' channels, HSE06 gave a value for 43, and was 0.13 eV off on average (7% of the gap). That missed our marks, but beat predicting no change between like cases. Against 24 measured levels of transition metals placed likewise, HSE06 was 0.18 eV off on average (13% of the gap). That passed our check. Against 9 measured levels in insulators, which are less surely assigned, HSE06 gave a value for 7, and was 0.54 eV off on average (8% of the insulator's calculated gap), mostly too low. That missed our marks, but beat predicting no change between like cases. Against 36 measured valence offsets at insulators, HSE06 was 0.73 eV off on average (36% of their size), mostly too low. That missed our marks, but beat predicting no change between like cases. HSE06's isotropic hyperfine couplings were a median of 22% from 9 measured ones. That missed our marks, but beat predicting no change between like cases. This stack's HSE06 barrier for holes from GaN into amorphous SiO₂, at its (0001) face, is 1.16 eV (53%) under the median of 4 laboratories' measurements, which span 1.4 eV. This stack's HSE06 barrier for holes from GaN into amorphous SiO₂, at its (000-1) face, is 1.60 eV (60%) under the median of 2 laboratories' measurements, which span 1.1 eV. This stack's HSE06 barrier for electrons from GaN into amorphous SiO₂, at its (0001) face, is 0.31 eV (11%) over one laboratory's measurement. This stack's HSE06 barrier for electrons from GaN into amorphous SiO₂, at its (000-1) face, is 1.10 eV (52%) over one laboratory's measurement. A 4×4 k-mesh moved r²SCAN's formation energies of seven defects by up to 0.03 eV (about 1%) in a stack on Si that is 12 Å wide, and a Si vacancy's by 0.18 eV (about 5%) in one of 11 Å. The search for forms had one round unless the method says two, and it can miss a lower one, above all in a glass. After one round, a harder search put some charge over 0.1 eV lower in r²SCAN in 18 of 70 random defects, by 0.55 eV on average (19% of those formation energies) and up to 1.3. After two, a third round did so in 8 of 50 others, by 0.47 eV on average (23% of those formation energies) and up to 1.0. A state with fewer than two unpaired electrons had our DFT code's light search for lower electronic states, and its standard one lowered none of 180 such states. In 139 defects, VASP's r²SCAN levels on the same structures differed by 0.02 eV on average (0.8% of the first layer's HSE06 gap). In 73 cases drawn at random, a wider search from another seed found a passivated form over 0.1 eV lower in r²SCAN for 21, by up to 3.44 eV (74% of its binding energy). In 69 cases, VASP's r²SCAN binding energy on the same structures differed by 0.03 eV on average (0.5%).", "notes": ["Where a charge has rebonded, that goes into its binding and reaction energies too.", "With the passivant: In HSE06's charge +2 every held start rebonded, so that the defect left the site at which it was made, or spread into the glass. A level to a charge that stayed includes that rearrangement, which needn't be undone when the carrier returns.", "With the passivant: In charge +2 it lies 0.7 Å into the amorphous SiO₂ from interface 2, the N face, (000-1), of GaN under SiO₂."], "conventions": "Edges, levels and orbitals count from each functional's own valence edge of GaN, where that layer comes nearest to the bare defect. A built-in field makes that edge vary with depth, which moves any energy that changes the charge. A binding energy is what it takes to remove the passivant, and a reaction energy is negative where passivation gives energy off. A solid element has its r²SCAN structure, a dense k-mesh, and no spin unless it's Cr, Mn, Fe, Co or Ni. An energy at an edge or at mid-gap has the Fermi level there in GaN, and each defect in its lowest held charge. Atoms keep their numbers in the clean stack, added ones follow those, and z runs across the layers. Each near atom is at its periodic image nearest the defect, so a bond may cross the cell's edge. An IAO charge is an atom's charge in our DFT code's intrinsic atomic orbitals.", "band_edges_eV": {"HSE06": {"GaN": {"valence": 0.0, "conduction": 3.21}, "amorphous SiO₂": {"valence": -1.06, "conduction": 6.41}}, "HISS": {"GaN": {"valence": 0.0, "conduction": 4.06}, "amorphous SiO₂": {"valence": -1.29, "conduction": 7.25}}, "TASK": {"GaN": {"valence": 0.0, "conduction": 3.11}, "amorphous SiO₂": {"valence": -0.89, "conduction": 7.6}}, "r²SCAN": {"GaN": {"valence": 0.0, "conduction": 2.36}, "amorphous SiO₂": {"valence": -0.76, "conduction": 5.6}}, "G₀W₀ from HSE06, in the bulk crystal, on HSE06's scale, with no like correction to the defect's levels": {"known_error": "G₀W₀'s edges aren't shown to be better than the hybrids'. It has no vertex terms or vibrations, its gap of Si is 1.41 eV, or 26% over the 1.12 measured at room temperature, and a start from r²SCAN made seven crystals' gaps 6 to 15% narrower.", "GaN": {"valence": -0.8, "conduction": 3.11}}}, "reaction_energy_at_mid-gap_eV": {"exchanging atoms with trigonal Se and N₂ molecules": {"HSE06": -0.94, "HISS": -0.99, "r²SCAN": -0.72}}, "effect on the gap of GaN": {"bare, it has a deep level in the gap; with the passivant, it has a deep level in the gap, with a charge that has rebonded": ["HSE06", "HISS"], "bare, it has a deep level in the gap; with the passivant, it is neutral across the gap": ["TASK", "r²SCAN"]}, "lowest_held_charges_as_the_Fermi_level_rises_through_that_gap": {"bare": {"HSE06": ["0", "−1"], "HISS": ["0", "−1"], "TASK": ["0", "−1"], "r²SCAN": ["0", "−1"]}, "passivated": {"HSE06": ["+2", "0"], "HISS": ["+2", "0"], "TASK": ["0"], "r²SCAN": ["0"]}}, "charge_transition_levels_eV": {"bare": {"0/−1": {"HSE06": 1.68, "HISS": 2.1, "TASK": 1.19, "r²SCAN": 1.17}}, "passivated": {"+2/+1, which are never the lowest together in HSE06": {"HSE06": 0.63, "HISS": 0.82, "TASK": -0.25, "r²SCAN": -0.11}, "+2/0": {"HSE06": 0.43, "HISS": 0.58, "TASK": -0.25, "r²SCAN": -0.14}, "+1/0, which are never the lowest together in HSE06": {"HSE06": 0.23, "HISS": 0.34, "TASK": -0.25, "r²SCAN": -0.18}}}, "agreement_of_the_functionals": {"all_give_the_reaction_with_the_elements_one_sign": true}, "bare_at_mid-gap_in_HSE06": [{"charge": "0", "net_spin_moment_mu_B": 1, "atoms": [{"atom": "N15", "bonds_angstrom": {"Ga29": 1.92, "Ga22": 1.921, "Ga30": 1.924}, "bond_angles_degrees": [113.0, 119.2, 119.4], "iao_charge": -0.57, "iao_charge_in_the_clean_stack": -0.83}], "largest_move_of_a_host_atom_angstrom": {"within 5 Å": 0.19, "beyond": 0.02}, "hirshfeld_spins": {"N15": 0.76}, "hyperfine_couplings_MHz": [{"atom": "N15", "isotope": "N-14", "isotropic": 36.8, "principal_values": [-3.4, -3.4, 117.4]}, {"atom": "Ga29", "isotope": "Ga-69", "isotropic": -114.2, "principal_values": [-116.9, -115.1, -110.5]}, {"atom": "Ga22", "isotope": "Ga-69", "isotropic": -107.8, "principal_values": [-110.4, -108.2, -104.9]}, {"atom": "Ga30", "isotope": "Ga-69", "isotropic": -96.5, "principal_values": [-99.1, -96.9, -93.5]}], "localised_orbitals": [{"eV": 2.28, "spin": "down", "filling": 0.0, "share_on_the_near_atoms": 0.93, "largest_shares": {"N15": 0.69}}], "included_correction_for_periodic_images_eV": 0.0}], "passivated_in_HSE06": [{"charge": "+2", "net_spin_moment_mu_B": 0, "atoms": [{"atom": "Se267", "bonds_angstrom": {"O164": 1.843, "Ga29": 2.589, "Ga22": 2.626}, "bond_angles_degrees": [83.2, 91.5, 96.2], "iao_charge": 0.51}], "new_bonds_angstrom": {"Ga22–Se267": 2.63, "Ga29–Se267": 2.59, "O160–Si179": 1.97, "O164–Se267": 1.84, "Si179–O246": 1.93}, "largest_move_of_a_host_atom_angstrom": {"within 5 Å": 1.04, "beyond": 0.36}, "localised_orbitals": [{"eV": 2.21, "spin": "both", "filling": 0.0, "share_on_the_near_atoms": 0.71, "largest_shares": {"Ga30": 0.23, "Se267": 0.2, "O164": 0.08, "Ga29": 0.06}}], "included_correction_for_periodic_images_eV": 0.49}, {"charge": "+1", "net_spin_moment_mu_B": 1, "atoms": [{"atom": "Se267", "bonds_angstrom": {"Ga30": 2.421, "Ga29": 2.431, "Ga22": 2.445}, "bond_angles_degrees": [90.7, 93.2, 96.2], "iao_charge": 0.19}, {"atom": "O166", "bonds_angstrom": {"Si208": 1.634, "Ga165": 1.859}, "bond_angles_degrees": [123.3], "iao_charge": -0.73, "iao_charge_in_the_clean_stack": -0.87}], "new_bonds_angstrom": {"Ga22–Se267": 2.45, "Ga29–Se267": 2.43, "Ga30–Se267": 2.42, "Si179–O246": 2.14}, "largest_move_of_a_host_atom_angstrom": {"within 5 Å": 0.69, "beyond": 0.24}, "hirshfeld_spins": {"Se267": 0.37, "O166": 0.3}, "hyperfine_couplings_MHz": [{"atom": "Se267", "isotope": "Se-77", "isotropic": 595.8, "principal_values": [377.8, 393.1, 1016.7]}, {"atom": "O166", "isotope": "O-17", "isotropic": -100.8, "principal_values": [-208.1, -47.6, -46.9]}, {"atom": "Ga22", "isotope": "Ga-69", "isotropic": -46.7, "principal_values": [-63.1, -62.8, -14.1]}, {"atom": "Ga29", "isotope": "Ga-69", "isotropic": -25.3, "principal_values": [-42.9, -41.5, 8.6]}], "localised_orbitals": [{"eV": 0.79, "spin": "down", "filling": 0.0, "share_on_the_near_atoms": 0.87, "largest_shares": {"Se267": 0.34, "O166": 0.27, "Ga22": 0.06, "Ga29": 0.06}}], "included_correction_for_periodic_images_eV": 0.11}, {"charge": "0", "net_spin_moment_mu_B": 0, "atoms": [{"atom": "Se267", "bonds_angstrom": {"Ga29": 2.329, "Ga22": 2.344, "Ga30": 2.358}, "bond_angles_degrees": [93.4, 96.0, 96.4], "iao_charge": 0.02}], "new_bonds_angstrom": {"Ga22–Se267": 2.34, "Ga29–Se267": 2.33, "Ga30–Se267": 2.36, "Si179–O246": 2.05}, "largest_move_of_a_host_atom_angstrom": {"within 5 Å": 0.81, "beyond": 0.27}, "localised_orbitals": [{"eV": -0.05, "spin": "both", "filling": 1.0, "share_on_the_near_atoms": 0.61, "largest_shares": {"Se267": 0.22, "O166": 0.14, "N6": 0.06, "N3": 0.04}}], "included_correction_for_periodic_images_eV": 0.0, "near_atoms_angstrom": {"Se267": [0.0, 0.0, 0.0], "Ga29": [-0.5, -1.98, 1.13], "Ga22": [1.96, 0.5, 1.19], "Ga30": [-1.34, 1.4, 1.34], "O166": [-1.57, 1.58, -1.7], "O164": [1.66, -1.62, -1.76], "O216": [2.74, 0.92, -1.44], "N14": [-3.06, 0.83, 0.71], "Si208": [-2.91, 1.01, -1.08], "N6": [3.18, -0.8, 0.42], "N9": [-0.86, 3.13, 0.72], "N1": [2.25, 2.35, 0.7], "N13": [-2.31, -2.37, 0.36], "N3": [0.92, -3.15, 0.61], "O255": [-3.01, -0.54, -1.45], "Ga165": [-0.79, 3.12, -1.27], "Si179": [2.99, -0.72, -1.6]}}], "charges_tried_and_not_held_with_the_passivant": {"r²SCAN": {"+4": "a hole lay in the stack's own filled states, wholly or in part", "+3": "the charge or a change of bonds went elsewhere in the stack"}}, "run_times": ["r²SCAN relaxation in our DFT code, 7 runs (265 to 266 atoms): 59 to 302 s each on 16 vCPUs (AMD EPYC, Intel Xeon).", "search of the defect's forms with the learned potential PET-MAD, 2 runs (265 atoms): 117 to 176 s each on 16 vCPUs (AMD EPYC, Intel Xeon).", "r²SCAN single point with a search for lower states in our DFT code, 5 runs (265 to 266 atoms): 203 to 1,877 s each on 16 vCPUs (AMD EPYC, Intel Xeon).", "r²SCAN rough single points on the proposed forms in our DFT code, 3 runs (265 atoms): 121 to 444 s each on 16 vCPUs (Intel Xeon).", "HSE06 relaxation in our DFT code (266 atoms): 371 s on 16 vCPUs (AMD EPYC).", "HSE06 single point with a search for lower states in our DFT code, 4 runs (265 to 266 atoms): 41 to 72 s each on one H200.", "HSE06 relaxation in our DFT code, 3 runs (265 atoms): 22 to 31 s each on one H200.", "HISS single point with a search for lower states in our DFT code, 3 runs (265 to 266 atoms): 55 to 93 s each on one H200.", "TASK single point with a search for lower states in our DFT code, 3 runs (265 to 266 atoms): 142 to 531 s each on 16 vCPUs (AMD EPYC, Intel Xeon).", "r²SCAN relaxation in our DFT code, 19 runs (265 to 266 atoms): 13 to 47 s each on one H100.", "r²SCAN single point with a search for lower states in our DFT code, 3 runs (265 atoms): 13 to 17 s each on one H100.", "HSE06 relaxation in our DFT code, 3 runs (265 atoms): 19 to 40 s each on one H100.", "HSE06 single point with a search for lower states in our DFT code, 3 runs (265 atoms): 44 to 50 s each on one H100.", "HISS single point with a search for lower states in our DFT code, 3 runs (265 atoms): 61 to 64 s each on one H100.", "TASK single point with a search for lower states in our DFT code, 3 runs (265 atoms): 14 to 17 s each on one H100."]}